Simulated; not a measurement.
{"formula": "C16H10CoN12", "space_group": "C2/m", "property": "effective masses", "method": {"name": "r²SCAN+rVV10 without spin–orbit coupling or phonons, as the bare bands' conductivity masses, averaged over each edge's carriers at 300 K", "program": "The DFT code and BoltzTraP2 26.3.1", "known_error": "We have no test on magnets or on bands as narrow as its electrons' and holes', whose masses depend strongly on the functional, and whose real carriers often hop as small polarons."}, "notes": ["A carrier's mass is the harmonic mean over directions.", "The distance to the next band is the least at one k-point, among the states within 0.1 eV of the edge.", "The masses are averaged over magnetic domains.", "The moments are held in their order, which a real crystal may have lost at 300 K. Another order, even of nearly the same energy, can halve or double a heavy mass.", "Values are capped at 50 mₑ. A heavier mass is only rough, and the interpolation's noise can make it far too light.", "The remaining notes are on the crystal's structure and ground state.", "Without a U, the gap in r²SCAN+rVV10 of a compound with moments on an open d shell can be several times too narrow.", "r²SCAN+rVV10 can choose the wrong magnetic order, or give one to a crystal that really has none."], "caution": "Some of these results are doubtful; see the notes after them.", "values": {"electron_mass_mₑ": "over 50", "electron_masses_by_direction_mₑ": {"along b": "over 50", "at 28° from the normal to the ab plane": "over 50", "at 9° from [10−1]": "over 50"}, "electron_density_of_states_mass_mₑ": 17, "effective_density_of_conduction_states_at_300_K_per_cm3": 1.7e+21, "distance_to_the_next_conduction_band_of_its_spin_eV": 0.99, "hole_mass_mₑ": "over 50", "hole_masses_by_direction_mₑ": {"along b": "over 50", "at 7° from c": "over 50", "at 7° from the normal to the bc plane": "over 50"}, "hole_density_of_states_mass_mₑ": 15, "effective_density_of_valence_states_at_300_K_per_cm3": 1.4e+21, "distance_to_the_next_valence_band_of_its_spin_eV": 0.06}, "structure": {"cell": {"a": 16.987, "b": 7.157, "c": 7.893, "beta": 114.91}, "sites": [["Co", "2a", 0, 0, 0], ["C", "4i", 0.1243, 0, 0.5132], ["C", "4i", 0.1651, 0, 0.3919], ["C", "4i", 0.1774, 0, 0.7021], ["C", "4i", 0.256, 0, 0.4617], ["C", "4i", 0.2687, 0, 0.7702], ["C", "4i", 0.3102, 0, 0.6527], ["C", "8j", 0.0458, 0.345, 0.8012], ["N", "4i", 0.1326, 0, 0.2006], ["N", "4i", 0.1968, 0, 0.1513], ["N", "4i", 0.2708, 0, 0.3054], ["N", "4i", 0.4315, 0, 0.2531], ["N", "8j", 0.0274, 0.2027, 0.8461], ["H", "4i", 0.0543, 0, 0.4592], ["H", "4i", 0.1494, 0, 0.8025], ["H", "4i", 0.3068, 0, 0.92], ["H", "4i", 0.3285, 0, 0.2929], ["H", "4i", 0.3802, 0, 0.7055]], "relaxed_in": "r²SCAN+rVV10", "starting_structure": "a measured one from the Crystallography Open Database"}, "ground_state": {"method": "r²SCAN+rVV10", "program": "dft", "energy_above_hull_meV_per_atom": 283, "magnetic_order": "antiferromagnetic"}, "notes_on_the_results": {"notes": ["Electrons: 160 mₑ along b, 590 at 28° from the normal to the ab plane and 1100 at 9° from [10−1], with a harmonic mean of 330. Their density-of-states mass, with all bands and valleys, is 16.8 mₑ. At the edge's own wavevector, the next band of its spin lies 1.13 eV higher. Among the states within 0.1 eV of the edge, that vertical distance falls to about 0.99 eV.", "Holes: 67 mₑ along b, 220 at 7° from c and 960 at 7° from the normal to the bc plane, with a harmonic mean of 150. Their density-of-states mass, with all bands and valleys, is 14.8 mₑ. At the edge's own wavevector, the next band of its spin lies 0.08 eV lower. Among the states within 0.1 eV of the edge, that vertical distance falls to about 0.06 eV.", "The gap of these bands, 1.53 eV, is well under HSE06's, 3.92, but HSE06 can overstate the gaps of such compounds, so either may be the nearer.", "The magnetic cell is twice as large as the crystal's primitive cell. That folds the bands, so the next band can be the same one, brought from another wavevector.", "The remaining notes are on the crystal's structure and ground state.", "Its volume ends 5% smaller than in the measured structure from which it began. The calculation leaves out thermal and zero-point expansion.", "The spins lie 7.2 Å or more apart and hardly couple, so they would be paramagnetic at all but the lowest temperatures."]}, "run_times": {"this_property": ["r²SCAN+rVV10 single point with band energies, 4 runs (78 atoms, 64 k-points, spin-polarised): from 1.7 min (bands at 36 k-points) to 6.6 min (bands at 320 k-points) on 16 vCPUs (AMD EPYC), summing to 15 min.", "BoltzTraP2, band interpolation and Boltzmann transport (78 atoms, 6 bands, 36 irreducible k-points): 2 s on 4 vCPUs (Intel Xeon).", "Together these used 4.0 vCPU-hours."]}}